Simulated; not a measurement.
{"formula": "LaScNi10", "space_group": "Pmmm", "property": "magnetocrystalline anisotropy and orbital moments", "method": {"name": "r²SCAN with spin–orbit coupling, in the projected form, by second variation, summed by tetrahedra, without the spins' canting", "program": "dft", "known_error": "On 20 ferromagnetic metals in our tests, given their measured structures and orders, it had the measured easy direction for 16 and the anisotropy constant within a factor of two for 10, but another order can reverse its sign. r²SCAN has no unique form for spins that can tilt. On 60 random magnets with small cells, in the DFT code but with smearing, older PAW data and coarser k-meshes, the spin–orbit part in its multicollinear form, which we trust less, differed from the projected form's by a median of 21%, and had the other sign for 6."}, "notes": ["The anisotropy field is 2K/M, the magnetic hardness is √(K/μ₀M²), and the bound on the energy product is for a coercivity as large as that field.", "The anisotropy is for 0 K, and includes the dipolar energy. We haven't tested the orbital moments against measurements.", "An element's sites are numbered as they come in the structure.", "The remaining notes are on the crystal's structure and ground state.", "r²SCAN can give a metal moments that are too large, or that the real one lacks, and can choose the wrong order."], "structure": {"cell": {"a": 3.932, "b": 4.816, "c": 8.398}, "sites": [["La", "1a", 0, 0, 0], ["Sc", "1g", 0, 0.5, 0.5], ["Ni", "1d", 0.5, 0, 0.5], ["Ni", "1f", 0.5, 0.5, 0], ["Ni", "2q", 0, 0, 0.3432], ["Ni", "2r", 0, 0.5, 0.1815], ["Ni", "4v", 0.5, 0.255, 0.2603]], "relaxed_in": "r²SCAN", "starting_structure": "a calculated one from the Alexandria database"}, "values": {"anisotropy_constant_MJ_per_m3": 0.22, "anisotropy_energy_meV_per_magnetic_atom": 0.021, "easy_axis": "a", "hard_axis": "c", "direction_is_clear_of_the_k_point_error": true, "anisotropy_field_T": 2.0, "magnetic_hardness_parameter": 1.94, "bound_on_the_energy_product_kJ_per_m3": 14, "spin_magnetisation_T": 0.27, "orbital_moments_μB": {"spins along a": {"La": -0.007, "Sc": -0.004, "Ni1": 0.035, "Ni2": 0.034, "Ni3": 0.024, "Ni4": 0.022, "Ni5": 0.037}, "spins along b": {"La": -0.007, "Sc": -0.004, "Ni1": 0.029, "Ni2": 0.035, "Ni3": 0.031, "Ni4": 0.026, "Ni5": 0.035}}}, "ground_state": {"method": "r²SCAN", "program": "dft", "energy_above_hull_meV_per_atom": 13, "magnetic_order": "ferromagnetic"}, "notes_on_the_results": {"notes": ["Spin–orbit coupling is added to the collinear state by second variation. In r²SCAN the spin moments within atomic spheres are La −0.08, Sc −0.11, Ni1 0.54, Ni2 0.46, Ni3 0.40, Ni4 0.39, Ni5 0.51 μB.", "The easiest direction is a. Spins along b cost 0.0214 meV per magnetic atom more, and along c, the hardest, 0.0240. The barrier between the first two is K = 0.216 MJ/m³, to within about 0.026 from the k-points and how they are summed.", "In meV per magnetic atom, the energy along b less that along a is made of +0.0258 from spin–orbit coupling in second variation with smearing, −0.0052 from removing the smearing and +0.0008 from the dipolar fields between the atoms (without a sample's shape). Half the change in each element's spin–orbit energy is La +0.0000, Sc −0.0002, Ni +0.0262. That splits what two elements cause together equally between them, and would add up to the first part if second order were exact.", "Orbital moments are means over a site's atoms, projected on orthogonalised (Löwdin) atomic orbitals, in second variation, and positive where parallel to the atom's spin.", "The dipolar part is summed over the spin density of the run without spin–orbit coupling. It leaves out each atom's field on itself, taking an atom to be all the points that lie nearest to it.", "In its projected form, r²SCAN sees the spin density only along the direction that is being tested, so a tilt of the spins away from that direction has no exchange field. Symmetry lets the spins cant when they lie along some of these directions. The projected form leaves out the energy of that canting, which can exceed the whole anisotropy, and reverse its sign.", "The finest k-mesh has 2,048 points. The directions' energies are summed on it by tetrahedra, which have no smearing but converge more slowly with the k-mesh. The density, the spin and orbital moments and the elements' shares have a Gaussian smearing of 0.1 eV. The PAW data and the cutoff, of 528 eV, are the defaults of the DFT code."]}, "run_times": {"this_property": ["r²SCAN single point (12 atoms, 256 k-points, spin-polarised): 95 s on 8 vCPUs (Intel Xeon).", "NumPy and SciPy, dipolar sum over the spin density: 12 s on 8 vCPUs (Intel Xeon).", "r²SCAN single point with force-theorem magnetic anisotropy, continued from the converged state (12 atoms, 256 k-points, 2,048-point k-mesh for the non-self-consistent bands, spin-polarised): 17 min on 8 vCPUs (Intel Xeon).", "Together these used 2.6 vCPU-hours."]}}